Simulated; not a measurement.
{"formula": "La10Ge4N3", "space_group": "I4/mmm", "property": "Bader charges", "method": {"name": "r²SCAN, with Bader's analysis of the density", "program": "our DFT code", "known_error": "In our tests on over 100 crystals, our DFT code's and VASP's mean charges of an element differed by 0.01 e in the median, and by about 0.3 e at most, in perchlorates, where our DFT code's match a calculation with all the electrons."}, "notes": ["Sites are numbered by element in the order of the structure's list, and are given only where an element's atoms differ by 0.05 e or more.", "A Bader charge is not an oxidation state: in a salt it's usually smaller, and in an alloy it also counts how the atoms share the space.", "Our own script averages the atoms' charges, and gives any maximum of the density on a bond between two like atoms of a non-metal or metalloid to those atoms.", "Electrons between the atoms, as in an electride, count as an atom's unless the density has a maximum there."], "values": {"mean_charges_e": {"La": 1.35, "Ge": -1.99, "N": -1.84}, "charges_of_unlike_sites_e": {"La1": 1.29, "La2": 1.22, "La3": 1.51, "La4": 1.36}, "mean_basin_volumes_Å3": {"La": 24.3, "Ge": 40.2, "N": 14.1}}, "structure": {"cell": {"a": 5, "c": 35.714}, "sites": [["La", "4c", 0, 0.5, 0], ["La", "4e", 0, 0, 0.0698], ["La", "4e", 0, 0, 0.2156], ["La", "8g", 0, 0.5, 0.14], ["Ge", "4e", 0, 0, 0.3027], ["Ge", "4e", 0, 0, 0.4312], ["N", "2a", 0, 0, 0], ["N", "4e", 0, 0, 0.1451]], "relaxed_in": "r²SCAN", "starting_structure": "a calculated one from the Alexandria database"}, "ground_state": {"method": "r²SCAN", "program": "our DFT code", "energy_above_hull_meV_per_atom": 43, "magnetic_order": "none"}, "run_times": {"this_property": ["Our DFT code, r²SCAN single point with Bader charges (17 atoms, 200 k-points): 57 s on 4 vCPUs (AMD EPYC)."]}}